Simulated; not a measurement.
{"formula": "CaZnIn4", "space_group": "Cmcm", "property": "orbital make-up of the electronic states", "method": {"name": "r²SCAN, with Löwdin's projections of the states", "program": "our DFT code", "known_error": "In our tests on 61 crystals, our DFT code and VASP agreed within 0.05 eV on a centre and 1 point on a share nine times in ten, but another choice of orbitals often changes a share by 10 to 60% of itself, and typically moves a centre by 0.1 eV, or by 0.3 for an early metal's d and 0.7 for a metal's p."}, "notes": ["Our DFT code projects the states on free atoms' orbitals, made orthogonal by Löwdin's method, and our own script averages over energy, so counts and shares are approximate.", "A shell's centre is the mean energy of the middle 80% of its filled states, over all its element's atoms, and its marks are the means around their 10% and 90% points. Its count includes its share of the bonds, so a formally empty shell has one too.", "In our tests against measurement (in arXiv:1505.05245 and arXiv:2007.11150), r²SCAN put the d states of Zn and Cd 1.6 to 3.2 eV too high.", "Energies are from the Fermi level, and states are counted down to −17 eV. A shell may have gaps between its marks, so its centre is a mean and needn't be a level. Weight in a distant band can pull a mark far out, and the centre too.", "Densities of states are of both spins, and are converged to about 5%, except beside narrow peaks and in dips. Those at the Fermi level are averaged over about 0.1 eV, so beside a steep edge they take in its tail.", "The rest of the states lies in shells that aren't named, such as most elements' outer s, or in no orbital, as between the atoms. Most metals' empty p shells aren't projected on, so their neighbours' counts and shares take in part of that weight.", "The empty d shell of Ca is projected on for the shares, and not for the counts.", "The d shell of Ca is wide enough to take in part of the neighbours' states, so its weight at the Fermi level can be too high.", "These states are calculated without spin–orbit coupling, which would split In 5p."], "values": {"filled_shells": {"Zn 3d": {"electrons_per_atom": 10.0, "centre_eV": -8.04, "lower_mark_eV": -8.2, "upper_mark_eV": -7.9}, "In 5s": {"electrons_per_atom": 1.3, "centre_eV": -5.35, "lower_mark_eV": -8.9, "upper_mark_eV": -1.3}, "In 5p": {"electrons_per_atom": 2.3, "centre_eV": -3.29, "lower_mark_eV": -7.6, "upper_mark_eV": -0.7}}, "states_at_the_fermi_level_per_eV_per_atom": 0.36, "mean_states_per_eV_per_atom_in_ranges_from_the_fermi_level": {"−1.5 to 0 eV": 0.34, "−0.3 to 0 eV": 0.35, "0 to 0.3 eV": 0.38, "0 to 1.5 eV": 0.45}, "shares_at_the_fermi_level_percent": {"In 5p": 54, "In 5s": 22, "Ca 3d": 15, "the rest": 10}, "states_at_the_fermi_level_per_eV_per_atom_of_its_element": {"Ca 3d": 0.31, "Zn 3d": 0.01, "In 5s": 0.12, "In 5p": 0.29}}, "structure": {"cell": {"a": 4.504, "b": 17.518, "c": 7.465}, "sites": [["Ca", "4c", 0, 0.3802, 0.25], ["Zn", "4c", 0, 0.7295, 0.25], ["In", "4a", 0, 0, 0], ["In", "4c", 0, 0.5675, 0.25], ["In", "8f", 0, 0.1787, 0.0476]], "relaxed_in": "r²SCAN", "starting_structure": "a calculated one from the Alexandria database"}, "ground_state": {"method": "r²SCAN", "program": "our DFT code", "energy_above_hull_meV_per_atom": 50, "magnetic_order": "none"}, "notes_on_the_results": {"notes": ["Within 1.5 eV of the Fermi level the density of states, per eV and atom and averaged over about 0.1 eV, is highest (0.52) at +1.00 eV. Within 1.5 eV of the Fermi level it is lowest (0.30) at −0.40 eV.", "The remaining notes are on the crystal's structure and ground state.", "The crystal's relaxation began in space group C2/m with 12 atoms in the primitive cell, and ended within 0.03 Å of the higher symmetry of space group Cmcm."]}, "run_times": {"this_property": ["Our DFT code, r²SCAN single point with density of states, 2 runs (12 atoms, 320 k-points, 2,025-point k-mesh for the density of states): 76 to 82 s each on 16 vCPUs (AMD EPYC).", "Of these, the runs added for the analysis of the shells (methods run: r²SCAN) used 20 vCPU-minutes.", "Of these, the runs added for the analysis of the Fermi level (methods run: r²SCAN) used 22 vCPU-minutes.", "A calculation may also rest on runs that weren't added for it."]}}